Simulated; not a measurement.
{"formula": "Pd13Au3", "space_group": "Amm2", "property": "electric field gradients and quadrupole couplings", "method": {"name": "r²SCAN", "program": "our DFT code", "known_error": "These runs use our DFT code's usual PAW data, as the ground state did."}, "notes": ["The gradients are for atoms at rest. Vzz is the tensor's principal value of largest size. A coupling is the size of eQVzz/h, for the isotope's tabulated quadrupole moment Q (Stone, IAEA, INDC(NDS)-0833, 2021). A site's number counts its element's sites in the structure's order.", "Spin–orbit coupling is left out, which can move the gradients at and beside Au. In our tests it moved some heavy elements' by next to nothing, and Bi's in Bi₂Se₃ by over half.", "The gradients are those of the magnetic state, whose order, uneven filling of the orbitals or slight distortion can give a site a gradient or an asymmetry that the structure's symmetry forbids. Where it makes a site's atoms differ, the largest is given. An NQR line leaves out the hyperfine field of that order, which would split it."], "caution": "Some of these results are doubtful; see the notes after them.", "structure": {"cell": {"a": 7.897, "b": 7.901, "c": 7.912}, "sites": [["Pd", "2a", 0, 0, 0], ["Pd", "2a", 0, 0, 0.4953], ["Pd", "2b", 0.5, 0, 0.0006], ["Pd", "4c", 0.2485, 0, 0.2468], ["Pd", "4d", 0, 0.2466, 0.2481], ["Pd", "4e", 0.5, 0.2479, 0.2471], ["Pd", "8f", 0.2478, 0.2488, 0.998], ["Au", "2b", 0.5, 0, 0.4948], ["Au", "4c", 0.248, 0, 0.7492]], "relaxed_in": "r²SCAN", "starting_structure": "a calculated one from the Alexandria database"}, "values": {"sites": {"Pd1": {"Vzz_1e21_V_per_m2": 1.67, "asymmetry": 0.11, "isotope": "105Pd", "quadrupole_coupling_size_MHz": 26.6, "highest_NQR_line_MHz": 7.95}, "Pd2": {"Vzz_1e21_V_per_m2": 1.17, "asymmetry": 0.21, "isotope": "105Pd", "quadrupole_coupling_size_MHz": 18.7, "highest_NQR_line_MHz": 5.57}, "Pd3": {"Vzz_1e21_V_per_m2": 0.52, "asymmetry": 0.3, "isotope": "105Pd", "quadrupole_coupling_size_MHz": 8.37, "highest_NQR_line_MHz": 2.47}, "Pd4": {"Vzz_1e21_V_per_m2": -1.06, "asymmetry": 0.02, "isotope": "105Pd", "quadrupole_coupling_size_MHz": 16.9, "highest_NQR_line_MHz": 5.06}, "Pd5": {"Vzz_1e21_V_per_m2": 1.02, "asymmetry": 0.51, "isotope": "105Pd", "quadrupole_coupling_size_MHz": 16.3, "highest_NQR_line_MHz": 4.67}, "Pd6": {"Vzz_1e21_V_per_m2": -1.98, "asymmetry": 0.36, "isotope": "105Pd", "quadrupole_coupling_size_MHz": 31.7, "highest_NQR_line_MHz": 9.27}, "Pd7": {"Vzz_1e21_V_per_m2": -1.97, "asymmetry": 0.41, "isotope": "105Pd", "quadrupole_coupling_size_MHz": 31.5, "highest_NQR_line_MHz": 9.16}, "Au1": {"Vzz_1e21_V_per_m2": -1.07, "asymmetry": 0.75, "Vzz_axis": "along c", "isotope": "197Au", "quadrupole_coupling_size_MHz": 14.1, "highest_NQR_line_MHz": 7.68}, "Au2": {"Vzz_1e21_V_per_m2": 0.83, "asymmetry": 0.69, "Vzz_axis": "at 84° to its shortest bond (to Pd)", "isotope": "197Au", "quadrupole_coupling_size_MHz": 11.0, "highest_NQR_line_MHz": 5.93}}}, "ground_state": {"method": "r²SCAN", "program": "our DFT code", "energy_above_hull_meV_per_atom": 11, "magnetic_order": "ferromagnetic"}, "notes_on_the_results": {"notes": ["By Löwdin's projections in our DFT code, Au1's d orbitals hold 9.71 electrons, and dxy + dx²−y² − (dxz + dyz)/2 − dz² is 0.00, with z along the axis of Vzz; Au2's d orbitals hold 9.71 electrons, and dxy + dx²−y² − (dxz + dyz)/2 − dz² is −0.01, with z along the axis of Vzz. These counts move charge from anions to cations, so they compare only between sites with like neighbours, and to about 0.03 electron. A positive imbalance makes Vzz more positive, but uneven p orbitals, which aren't counted, often outweigh it.", "The gradient at Pd1, Pd2, Pd3, Pd4, Pd5, Pd6 and Pd7 is what is left of large parts that cancel. In our repeats of gradients over 0.3 × 10²¹ V/m² that passed our other checks, our DFT code's and VASP's sizes differed by over a quarter at 3 of 36 sites of Pd.", "The gradient at Au1 and Au2 is less sure than the known error says. Those of linear gold(I) were 11 to 38% too small, and those of square-planar gold(III) up to 1.9 mm/s off, most of all where the measured one is near zero.", "At Pd1, Pd2, Pd3, Pd4, Pd5, Pd6 and Pd7, a coarser mesh of k-points may change the gradient by up to a quarter, or by 0.04 × 10²¹ V/m² where it is small.", "The remaining notes are on the crystal's structure and ground state.", "DFT often gives a metal weak moments that the real one lacks, so this one's may not be real."]}, "run_times": {"this_property": ["Our DFT code, r²SCAN single point with electric field gradients (16 atoms, 768 k-points, spin-polarised): 5.4 min on 16 vCPUs (Intel Xeon).", "Our DFT code, r²SCAN single point with electric field gradients on a coarser k-mesh as a check (16 atoms, 392 k-points, spin-polarised): 69 s on 16 vCPUs (Intel Xeon).", "Our DFT code, r²SCAN single point (16 atoms, 392 k-points, spin-polarised): 3.4 min on 16 vCPUs (Intel Xeon).", "Together these used 2.7 vCPU-hours."]}}